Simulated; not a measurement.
{"formula": "ErNiGa2", "space_group": "Cmcm", "property": "Raman spectrum", "method": {"name": "harmonic modes at Γ, from force constants by perturbation theory in r²SCAN", "program": "Our DFT code, with our own scripts for the modes and their symmetries", "known_error": "In our tests on 8 metals, half of 23 measured Raman lines were met within 2.1%, but three were 13 to 15% off."}, "notes": ["The lines' areas aren't calculated.", "The k-points can move a metal's low modes far: in our tests a denser mesh raised one by half in one metal, and made a large imaginary one real in another.", "Our tests of these vibrations against measurement had no crystal with a partly filled 4f shell in the core.", "The remaining notes are on the crystal's structure and ground state.", "Er is calculated as trivalent, with its 4f electrons held in the core, so their moment and levels are left out. Its PAW file is pslibrary's, regenerated with an added f projector that was set by agreement with VASP."], "caution": "Some of these results are doubtful; see the notes after them.", "values": {"lines_allowed_by_symmetry": 12, "strongest_line_cm-1": null, "strongest_line_percent_of_area": null, "strongest_line_efficiency_1e-9_per_cm_per_sr": null, "total_efficiency_1e-9_per_cm_per_sr": null, "lines": [{"frequency_cm-1": 85, "symmetry": "Ag", "kinetic_energy_and_motion": "Er 75%, Ga 23%"}, {"frequency_cm-1": 90, "symmetry": "B1g", "kinetic_energy_and_motion": "Er 72%, Ga 23%"}, {"frequency_cm-1": 103, "symmetry": "B3g", "kinetic_energy_and_motion": "Er 66%, Ga 28%"}, {"frequency_cm-1": 127, "symmetry": "B3g", "kinetic_energy_and_motion": "Ga 77%, Ni 17%"}, {"frequency_cm-1": 135, "symmetry": "B1g", "kinetic_energy_and_motion": "Ni 40%, Ga 35%, Er 25%"}, {"frequency_cm-1": 153, "symmetry": "Ag", "kinetic_energy_and_motion": "Ni 48%, Ga 46%"}, {"frequency_cm-1": 165, "symmetry": "B2g", "kinetic_energy_and_motion": "Ga 100%"}, {"frequency_cm-1": 171, "symmetry": "B3g", "kinetic_energy_and_motion": "Ga 74%, Er 26%"}, {"frequency_cm-1": 178, "symmetry": "Ag", "kinetic_energy_and_motion": "Ga 45%, Ni 38%, Er 17%"}, {"frequency_cm-1": 216, "symmetry": "B3g", "kinetic_energy_and_motion": "Ni 78%, Ga 21%"}, {"frequency_cm-1": 231, "symmetry": "B1g", "kinetic_energy_and_motion": "Ni 55%, Ga 42%"}, {"frequency_cm-1": 232, "symmetry": "Ag", "kinetic_energy_and_motion": "Ga 86%"}], "optical_modes_by_where_symmetry_allows_them": {"Raman": "4Ag + 3B1g + B2g + 4B3g", "infrared": "3B1u + 3B2u + 2B3u", "neither Raman nor infrared": "Au"}}, "structure": {"cell": {"a": 4.077, "b": 9.922, "c": 6.57}, "sites": [["Er", "4c", 0, 0.0725, 0.25], ["Ni", "4c", 0, 0.7904, 0.25], ["Ga", "8f", 0, 0.3562, 0.054]], "relaxed_in": "r²SCAN", "starting_structure": "a calculated one from the Materials Project"}, "ground_state": {"method": "r²SCAN", "program": "our DFT code", "energy_above_hull_meV_per_atom": 0, "magnetic_order_without_4f_moments": "none"}, "notes_on_the_results": {"notes": ["In r²SCAN the crystal has no gap, so any laser would be in resonance.", "A separate calculation of its harmonic spectrum, by frozen waves, found no imaginary mode at its own wavevectors.", "The remaining notes are on the crystal's structure and ground state.", "Learned potentials relaxed some other structures of this formula and put them higher, and DFT didn't calculate them, so one may still be lower."]}, "run_times": {"this_property": ["Our DFT code, r²SCAN DFPT Γ-point phonons with their ground state (8 atoms, 750 k-points): 13 min on 16 vCPUs (Intel Xeon)."]}}